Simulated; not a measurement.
{"formula": "GeF2", "space_group": "C2/c", "property": "relaxed structure and formation energy", "method": {"name": "r²SCAN+rVV10", "program": "dft", "known_error": "On crystals of molecules or chains in our tests, it missed measured formation enthalpies by 0.07 eV per atom and volumes by 3% on average; but in 131 F-rich crystals, r²SCAN+rVV10, mostly without a U, made every volume smaller than the measured one, by 6% on average. Its competing phases and elements may have used any of our builds. Put on one zero, their energies agreed within 0.13 meV per atom in nine of ten, but about one magnetic run in fifty ended in another state."}, "notes": ["A learned potential took the relaxation's first steps, and DFT finished it. No distortion of lower symmetry was looked for, except any that an order of spins or orbitals brings, so the crystal may be unstable against one.", "The hull is built from a list of measured and predicted phases of these elements, in the same method. Most of those were relaxed by a learned potential and then loosely by DFT, which in a few left the potential's cell as it was.", "The formation energy is relative to diamond Ge and F₂ molecules.", "The gap of a halide in r²SCAN+rVV10 is typically 25 to 35% too narrow, by our tests."], "structure": {"cell": {"a": 7.547, "b": 4.712, "c": 5.203, "beta": 96.57}, "sites": [["Ge", "4e", 0, 0.2125, 0.25], ["F", "8f", 0.1427, 0.0707, 0.624]], "relaxed_in": "r²SCAN+rVV10", "before_relaxation": {"source": "a calculated one from the Alexandria database", "space_group": "C2/c", "cell": {"a": 7.739, "b": 5.023, "c": 5.435, "beta": 100.27}, "sites": [["Ge", "4e", 0, 0.1927, 0.25], ["F", "8f", 0.1425, 0.0787, 0.634]]}}, "values": {"formation_energy_eV_per_atom": -2.184, "energy_above_hull_meV_per_atom": 39, "cohesive_energy_eV_per_atom": 4.13, "band_gap_eV": 4.18, "gap_is_direct": false, "least_direct_gap_eV": 4.25, "density_g_per_cm3": 4.0, "volume_Å3_per_atom": 15.32, "magnetic_order": "none", "dimensions_of_bonding": 1, "is_polar": false, "nearest_neighbours_Å": {"Ge–F": 1.88}, "neighbours": {"Ge": "4 F (2 at 1.88 and 2 at 2.22 Å, the nearest two 90° apart) [GeF₄, all to one side, with angles of 74, 81, 90 and 145°]", "F": "2 Ge at 1.88 and 2.22 Å (106° apart)"}, "shortest_distances_of_other_pairs_Å": {"Ge–Ge": 3.28}, "lowest_mixture_of_other_formulas": [{"formula": "Ge3F8", "space_group": "P2_1/c", "share_of_atoms": 0.917, "formation_energy_eV_per_atom": -2.425, "structure_is_from": "the Materials Project"}, {"formula": "Ge", "share_of_atoms": 0.083}], "energy_above_that_mixture_meV_per_atom": 39}, "measured": ["Measured on GeF2 (P212121): cohesive energy 4.19 eV per atom (heats of formation).", "Measured on GeF2 (orthorhombic, P212121): density 3.64 g/cm³ (298 K).", "Measured on GeF2 (P212121): formation enthalpy -157.3 kcal/mol, or -2.274 eV/atom (single crystal, 298 K, fluorine bomb calorimetry).", "Measured on GeF2 (P212121): formation enthalpy -157.3 kcal/mol (single crystal, 298 K, fluorine bomb calorimetry).", "Measured on GeF2 (P212121): formation enthalpy -157.35 kcal/mol (298 K).", "Measured on GeF2 (P212121): volume 16.73 Å³/atom (diffraction)."], "notes_on_the_results": {"notes": ["Through its 4 F, Ge shares edges with 2 Ge.", "The strongest bonds, judged by their lengths, form chains, and the shortest contact between those is F–F at 2.76 Å.", "Another structure of this formula, a measured one (COD 1528938) in space group P2_12_12_1, lies 18 meV per atom below the crystal. That structure has a formation energy of −2.202 eV per atom and 15.2 Å³ per atom, and is listed with 12 atoms in its primitive cell. On its own mesh of k-points, that structure's gap is 4.5 eV in r²SCAN+rVV10.", "No moments survive from a start with parallel spins.", "The band gap is indirect, from Γ to the zone-boundary point k = (1, 0, 0). The least direct gap lies at the zone-boundary point k = (1, 0, 0). Here k is in the reciprocal axes of the conventional cell."]}, "run_times": {"relaxation_and_ground_state": ["The learned potential PET-MAD, first guess at the structure, which DFT may not use (6 atoms): 17 s on 4 vCPUs (AMD EPYC).", "r²SCAN+rVV10 single point (6 atoms, 90 k-points, spin-polarised): 8 s on 4 vCPUs (AMD EPYC).", "r²SCAN+rVV10 relaxation (6 atoms, 90 k-points, 8 steps): 10 s on 4 vCPUs (AMD EPYC).", "r²SCAN+rVV10 relaxation (6 atoms, 384 k-points, 2 steps): 19 s on 16 vCPUs (Intel Xeon).", "r²SCAN+rVV10 single point with band energies, 2 runs (6 atoms, 100 k-points): 5 s (bands at 22 k-points) and 9 s (bands at 194 k-points) on 4 vCPUs (AMD EPYC).", "Together these used 8.3 vCPU-minutes."]}}